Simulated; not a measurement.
{"formula": "Sc6In5Ga", "space_group": "Cmmm", "property": "a calculation that gave no result", "of": {"calculation": "magnetocrystalline anisotropy", "settings": {"functional": "r2SCAN", "self-consistent": false}}, "method": {"name": "magnetocrystalline anisotropy, for the crystal as relaxed in r²SCAN", "program": "dft"}, "notes": ["The remaining notes are on the crystal's structure and ground state.", "r²SCAN can give a metal moments that are too large, or that the real one lacks, and can choose the wrong order."], "structure": {"cell": {"a": 4.488, "b": 13.485, "c": 8.601}, "sites": [["Sc", "4k", 0, 0, 0.2589], ["Sc", "8n", 0, 0.3356, 0.2544], ["In", "2b", 0.5, 0, 0], ["In", "4i", 0, 0.1665, 0], ["In", "4j", 0, 0.1663, 0.5], ["Ga", "2c", 0.5, 0, 0.5]], "relaxed_in": "r²SCAN", "starting_structure": "a calculated one from the Alexandria database"}, "ground_state": {"method": "r²SCAN", "program": "dft", "energy_above_hull_meV_per_atom": 22, "magnetic_order": "antiferromagnetic"}, "notes_on_the_results": {"notes": ["The anisotropy is not settled, since the spins' response to spin–orbit coupling could not be solved."]}, "run_times": {"this_calculation": ["r²SCAN single point with force-theorem magnetic anisotropy, stopped by an error (12 atoms, 144 k-points, spin-polarised): 83 s on 16 vCPUs (AMD EPYC)."]}}